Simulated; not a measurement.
{"formula": "SrCa2Mg3", "space_group": "P4/mmm", "property": "relaxed structure and formation energy", "method": {"name": "r²SCAN", "program": "dft", "known_error": "On alloys and other crystals with few anions or none in our tests, it missed measured formation enthalpies by 0.05 eV per atom and volumes by 1.5% on average. Its competing phases and elements may have used any of our builds. Put on one zero, their energies agreed within 0.13 meV per atom in nine of ten, but about one magnetic run in fifty ended in another state."}, "notes": ["A learned potential took the relaxation's first steps, and DFT finished it. No distortion of lower symmetry was looked for, except any that an order of spins or orbitals brings, so the crystal may be unstable against one.", "The hull is built from a list of measured and predicted phases of these elements, in the same method. Most of those were relaxed by a learned potential and then loosely by DFT, which in a few left the potential's cell as it was.", "The states at the Fermi level are averaged over about 0.1 eV.", "A label such as Mg1 counts that element's sites, in the structure's order.", "The formation energy is relative to fcc Sr (ferromagnetic in r²SCAN, unlike the real metal; the moments lower that metal by about 8 meV per Sr atom), fcc Ca and hcp Mg.", "Our list of phases has no other structure of this formula, so none was compared."], "structure": {"cell": {"a": 4.044, "c": 12.182}, "sites": [["Sr", "1a", 0, 0, 0], ["Ca", "2g", 0, 0, 0.3389], ["Mg", "1d", 0.5, 0.5, 0.5], ["Mg", "2h", 0.5, 0.5, 0.1841]], "relaxed_in": "r²SCAN", "before_relaxation": {"source": "a calculated one from the Alexandria database", "space_group": "P4/mmm", "cell": {"a": 4.065, "c": 11.95}, "sites": [["Sr", "1a", 0, 0, 0], ["Ca", "2g", 0, 0, 0.3407], ["Mg", "1d", 0.5, 0.5, 0.5], ["Mg", "2h", 0.5, 0.5, 0.1844]]}}, "values": {"formation_energy_eV_per_atom": -0.067, "energy_above_hull_meV_per_atom": 34, "cohesive_energy_eV_per_atom": 1.92, "band_gap_eV": 0.0, "states_at_fermi_level_per_eV_per_atom": 0.85, "unenhanced_sommerfeld_coefficient_mJ_per_K2_per_mol_of_atoms": 1.99, "density_g_per_cm3": 2.01, "volume_Å3_per_atom": 33.2, "magnetic_order": "none", "dimensions_of_bonding": 3, "is_polar": false, "nearest_neighbours_Å": {"Ca–Mg": 3.43, "Sr–Mg": 3.63}, "neighbours": {"Sr": "8 Mg at 3.63 Å, 4 Sr at 4.04 Å and 2 Ca at 4.13 Å", "Ca": "8 Mg (4 at 3.43 and 4 at 3.47 Å), 5 Ca (1 at 3.93 and 4 at 4.04 Å) and 1 Sr at 4.13 Å", "Mg1": "8 Ca at 3.47 Å", "Mg2": "4 Ca at 3.43 Å and 4 Sr at 3.63 Å"}, "shortest_distances_of_other_pairs_Å": {"Mg–Mg": 3.85}, "lowest_mixture_of_other_formulas": [{"formula": "CaMg2", "space_group": "P6_3/mmc", "share_of_atoms": 0.75, "formation_energy_eV_per_atom": -0.131, "structure_is_from": "the Materials Project"}, {"formula": "Sr2Ca", "space_group": "P-3m1", "share_of_atoms": 0.25, "formation_energy_eV_per_atom": -0.01, "structure_is_from": "our own calculations"}], "energy_above_that_mixture_meV_per_atom": 34}, "notes_on_the_results": {"notes": ["The relaxed crystal is itself among the listed phases, one from Alexandria.", "No lower state came from starting with parallel or opposed spins."]}, "run_times": {"relaxation_and_ground_state": ["The learned potential PET-MAD, first guess at the structure, which DFT may not use (6 atoms): 9 s on 4 vCPUs (Intel Xeon).", "r²SCAN single point, 10 runs: from 7 s (6 atoms, 144 k-points, light settings) to 22 s (12 atoms, 72 k-points, spin-polarised, light settings) on 4 vCPUs (AMD EPYC), summing to 2.1 min.", "r²SCAN relaxation (6 atoms, 243 k-points, 4 steps): 12 s on 4 vCPUs (AMD EPYC).", "r²SCAN single point with band energies (6 atoms, 256 k-points, bands at 130 k-points): 13 s on 4 vCPUs (AMD EPYC).", "Together these used 11 vCPU-minutes."]}}